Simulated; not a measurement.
{"formula": "MnPt3", "space_group": "P6_3/mmc", "property": "electric field gradients and quadrupole couplings", "method": {"name": "r²SCAN", "program": "dft", "known_error": "These runs use the DFT code's usual PAW data, as the ground state did."}, "notes": ["The gradients are for atoms at rest. Vzz is the tensor's principal value of largest size. A coupling is the size of eQVzz/h, for the isotope's tabulated quadrupole moment Q (Stone, IAEA, INDC(NDS)-0833, 2021).", "Spin–orbit coupling is left out, which can move the gradients at and beside Pt. In our tests it moved some heavy elements' by next to nothing, and Bi's in Bi₂Se₃ by over half.", "We haven't compared a gradient at Pt with measurement, so the known error doesn't cover it.", "The gradients are those of the magnetic state, whose order, uneven filling of the orbitals or slight distortion can give a site a gradient or an asymmetry that the structure's symmetry forbids. Where it makes a site's atoms differ, the largest is given. An NQR line leaves out the hyperfine field of that order, which would split it.", "The remaining notes are on the crystal's structure and ground state.", "r²SCAN can give a metal moments that are too large, or that the real one lacks, and can choose the wrong order."], "caution": "Some of these results are doubtful; see the notes after them.", "structure": {"cell": {"a": 5.529, "c": 4.552}, "sites": [["Mn", "2c", "1/3", "2/3", 0.25], ["Pt", "6h", 0.8336, 0.6672, 0.25]], "relaxed_in": "r²SCAN", "starting_structure": "a calculated one from the Alexandria database"}, "values": {"sites": {"Mn": {"Vzz_1e21_V_per_m2": 0.15, "asymmetry": 0.0, "isotope": "55Mn", "quadrupole_coupling_size_MHz": 1.17, "highest_NQR_line_MHz": 0.352}, "Pt": {"Vzz_1e21_V_per_m2": 3.11, "asymmetry": 0.93, "Vzz_axis": "at right angles to c (towards a neighbouring Mn)"}}}, "ground_state": {"method": "r²SCAN", "program": "dft", "energy_above_hull_meV_per_atom": 72, "magnetic_order": "ferromagnetic"}, "notes_on_the_results": {"notes": ["By Löwdin's projections in the DFT code, Pt's d orbitals hold 9.03 electrons, and dxy + dx²−y² − (dxz + dyz)/2 − dz² is −0.02, with z along the axis of Vzz. These counts move charge from anions to cations, so they compare only between sites with like neighbours, and to about 0.03 electron. A positive imbalance makes Vzz more positive, but uneven p orbitals, which aren't counted, often outweigh it.", "The gradient at Pt is what is left of large parts that cancel.", "At Mn, a coarser mesh of k-points may change the gradient by up to a quarter, or by 0.04 × 10²¹ V/m² where it is small.", "Where the asymmetry is near 1, Vzz's sign and axis say little.", "The remaining notes are on the crystal's structure and ground state.", "The crystal lies 72 meV per atom above another structure of this formula, a measured one (COD 1523341) in space group Pm-3m."]}, "run_times": {"this_property": ["r²SCAN single point with electric field gradients (8 atoms, 4,050 k-points, spin-polarised): 89 s on 16 vCPUs (Intel Xeon).", "r²SCAN single point with electric field gradients on a coarser k-mesh as a check (8 atoms, 2,016 k-points, spin-polarised): 82 s on 4 vCPUs (Intel Xeon).", "r²SCAN single point (8 atoms, 1,100 k-points, spin-polarised): 78 s on 4 vCPUs (AMD EPYC).", "Together these used 34 vCPU-minutes."]}}